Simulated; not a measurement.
{"formula": "Sr2IrGa7", "space_group": "P-4m2", "property": "relaxed structure and formation energy", "method": {"name": "r²SCAN", "program": "dft", "known_error": "On alloys and other crystals with few anions or none in our tests, it missed measured formation enthalpies by 0.05 eV per atom and volumes by 1.5% on average. Its competing phases and elements may have used any of our builds. Put on one zero, their energies agreed within 0.13 meV per atom in nine of ten, but about one magnetic run in fifty ended in another state."}, "notes": ["A learned potential took the relaxation's first steps, and DFT finished it. No distortion of lower symmetry was looked for, except any that an order of spins or orbitals brings, so the crystal may be unstable against one.", "The values with spin–orbit coupling rest on a further run, with no atom moved. All the others leave it out.", "The hull is built from a list of measured and predicted phases of these elements, in the same method. Most of those were relaxed by a learned potential and then loosely by DFT, which in a few left the potential's cell as it was.", "In our tests the cohesive energies of 22 transition metals missed by 0.4 eV per atom on average, and a compound carries its elements' errors in proportion.", "The states at the Fermi level are averaged over about 0.1 eV.", "A label such as Ga1 counts that element's sites, in the structure's order.", "The formation energy is relative to fcc Sr (ferromagnetic in r²SCAN, unlike the real metal; the moments lower that metal by about 8 meV per Sr atom), fcc Ir and α-Ga.", "Our list of phases has no other structure of this formula, so none was compared."], "structure": {"cell": {"a": 4.292, "c": 10.919}, "sites": [["Sr", "2g", 0, 0.5, 0.2462], ["Ir", "1a", 0, 0, 0], ["Ga", "1b", 0.5, 0.5, 0], ["Ga", "1c", 0.5, 0.5, 0.5], ["Ga", "1d", 0, 0, 0.5], ["Ga", "2g", 0, 0.5, 0.6365], ["Ga", "2g", 0, 0.5, 0.8736]], "relaxed_in": "r²SCAN", "before_relaxation": {"source": "a calculated one from the Alexandria database", "space_group": "P-4m2", "cell": {"a": 4.384, "c": 10.878}, "sites": [["Sr", "2g", 0, 0.5, 0.244], ["Ir", "1a", 0, 0, 0], ["Ga", "1b", 0.5, 0.5, 0], ["Ga", "1c", 0.5, 0.5, 0.5], ["Ga", "1d", 0, 0, 0.5], ["Ga", "2g", 0, 0.5, 0.6367], ["Ga", "2g", 0, 0.5, 0.8759]]}}, "values": {"formation_energy_eV_per_atom": -0.471, "energy_above_hull_meV_per_atom": 82, "cohesive_energy_eV_per_atom": 3.53, "band_gap_eV": 0.0, "states_at_fermi_level_per_eV_per_atom": 0.42, "unenhanced_sommerfeld_coefficient_mJ_per_K2_per_mol_of_atoms": 0.98, "density_g_per_cm3": 7.06, "volume_Å3_per_atom": 20.11, "magnetic_order": "none", "formation_energy_with_spin_orbit_eV_per_atom": -0.468, "band_gap_with_spin_orbit_eV": 0.0, "states_at_fermi_level_with_spin_orbit_per_eV_per_atom": 0.44, "dimensions_of_bonding": 3, "is_polar": false, "nearest_neighbours_Å": {"Ga–Ga": 2.55, "Ir–Ga": 2.55, "Sr–Ga": 3.29}, "neighbours": {"Sr": "14 Ga at 3.29 to 3.50 Å and 2 Ir at 3.44 Å", "Ir": "8 Ga (4 at 2.55 and 4 at 3.03 Å) and 4 Sr at 3.44 Å [distorted cuboctahedron]", "Ga1": "4 Ga at 2.55 Å, 4 Ir at 3.03 Å and 4 Sr at 3.44 Å [distorted cuboctahedron]", "Ga2 and Ga3": "8 Ga (4 at 2.61 and 4 at 3.03 Å) and 4 Sr at 3.50 Å [distorted cuboctahedron]", "Ga4": "5 Ga (1 at 2.59 and 4 at 2.61 Å) and 4 Sr at 3.29 Å", "Ga5": "2 Ir at 2.55 Å, 3 Ga (2 at 2.55 and 1 at 2.59 Å) and 4 Sr at 3.30 Å"}, "lowest_mixture_of_other_formulas": [{"formula": "Sr2Ir3Ga9", "space_group": "C2/c", "share_of_atoms": 0.467, "formation_energy_eV_per_atom": -0.584, "structure_is_from": "Alexandria"}, {"formula": "SrGa4", "space_group": "I4/mmm", "share_of_atoms": 0.333, "formation_energy_eV_per_atom": -0.479, "structure_is_from": "the Materials Project"}, {"formula": "SrGa2", "space_group": "P6/mmm", "share_of_atoms": 0.2, "formation_energy_eV_per_atom": -0.602, "structure_is_from": "the Materials Project"}], "energy_above_that_mixture_meV_per_atom": 82}, "notes_on_the_results": {"notes": ["No lower state came from starting with parallel or opposed spins. The first, coarse run had moments, which died in the relaxation."]}, "run_times": {"relaxation_and_ground_state": ["The learned potential PET-MAD, first guess at the structure, which DFT may not use (10 atoms): 15 s on 4 vCPUs (AMD EPYC).", "r²SCAN single point, 8 runs (10 atoms): from 10 s (200 k-points, light settings) to 65 s (432 k-points) on 4 vCPUs, summing to 3.7 min.", "r²SCAN single point, 3 runs (20 atoms, spin-polarised, light settings): from 10 s (100 k-points) to 26 s (128 k-points) on 16 vCPUs, summing to 47 s.", "r²SCAN relaxation, 3 runs (10 atoms): from 13 s (196 k-points, spin-polarised, 5 steps) to 17 s (432 k-points, 4 steps) on 16 vCPUs, summing to 46 s.", "r²SCAN single point with band energies (10 atoms, 256 k-points, bands at 121 k-points): 14 s on 16 vCPUs (AMD EPYC).", "r²SCAN single point with density of states (10 atoms, 147 k-points, 1,176-point k-mesh for the density of states): 10 s on 16 vCPUs (AMD EPYC).", "r²SCAN+SOC single point with density of states (10 atoms, 147 k-points, 1,176-point k-mesh for the density of states): 37 s on 16 vCPUs (AMD EPYC).", "Together these used 57 vCPU-minutes."]}}